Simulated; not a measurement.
{"formula": "BaAl3", "space_group": "P6_3/mmc", "property": "plasma frequency and Fermi velocity", "method": {"name": "r²SCAN", "program": "The DFT code and BoltzTraP2 26.3.1", "known_error": "In our tests on 28 metals, its plasma frequencies missed the measured ones by 13% in the median and were mostly too high, most of all in the magnets Fe and FeSn, at 1.7 and 2.6 times the measured."}, "notes": ["BoltzTraP2 interpolated the bands from 9225 irreducible k-points. The sums over the Fermi surface are at 300 K, without spin–orbit coupling. The plasma frequency is Drude's, unscreened. All electrons are taken to have one mean free path λ, which isn't calculated. Correlations that make electrons heavier are left out."], "structure": {"cell": {"a": 7.444, "c": 4.576}, "sites": [["Ba", "2c", "1/3", "2/3", 0.25], ["Al", "6h", 0.8767, 0.7534, 0.25]], "relaxed_in": "r²SCAN", "starting_structure": "a calculated one from the Open Quantum Materials Database"}, "values": {"plasma_frequency_eV": 3.94, "rms_fermi_velocity_1e5_m_per_s": 4.48, "resistivity_times_mean_free_path_1e-16_ohm_m2": 16.1, "lowest_plasma_frequency_eV": 2.37, "highest_plasma_frequency_eV": 5.94, "resistivity_times_mean_free_path_along_best_axis_1e-16_ohm_m2": 8.24, "resistivity_times_mean_free_path_along_worst_axis_1e-16_ohm_m2": 30.8}, "ground_state": {"method": "r²SCAN", "program": "dft", "energy_above_hull_meV_per_atom": 87, "magnetic_order": "none"}, "notes_on_the_results": {"notes": ["The plasma frequency is 2.37 eV in the ab plane and 5.94 along c, with a root mean square of 3.94. On their own k-mesh, these sums have 0.81 states per eV and atom at the Fermi level.", "The resistivity times λ is 30.8 × 10⁻¹⁶ Ω m² in the ab plane and 8.24 along c, with a harmonic mean of 16.1."]}, "run_times": {"this_property": ["r²SCAN single point with band energies, 2 runs (8 atoms, 243 k-points): 14 s (bands at 48 k-points) and 17 s (bands at 96 k-points) on 4 vCPUs (Intel Xeon).", "r²SCAN single point with band energies, 15 runs (8 atoms, 243 k-points): from 4 s (bands at 320 k-points) to 35 s (bands at 2,306 k-points) on 16 vCPUs, summing to 3.0 min.", "BoltzTraP2, band interpolation and Boltzmann transport, 5 runs (8 atoms, 5 bands): from 3 s (96 irreducible k-points) to 18 s (1,344 irreducible k-points) on 4 vCPUs (AMD EPYC), summing to 35 s.", "BoltzTraP2, band interpolation and Boltzmann transport, 2 runs (8 atoms, 5 bands): 97 s (3,480 irreducible k-points) and 8.2 min (9,225 irreducible k-points) on 32 vCPUs (AMD EPYC).", "Together these used 6.1 vCPU-hours."]}}